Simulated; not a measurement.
{"formula": "Sr3Mn2Cu2As4", "space_group": "P-3m1", "property": "magnetocrystalline anisotropy and orbital moments", "method": {"name": "r²SCAN with spin–orbit coupling, in the projected form, by second variation", "program": "dft", "known_error": "On insulators with first-row d³ or high-spin d⁵ ions in our tests, it missed the measured anisotropy by up to 0.35 meV per magnetic atom. On eight of those in the DFT code, second variation missed by up to 0.13 meV, which was half of that crystal's measured value, and gave the wrong sign for one with a tiny anisotropy. r²SCAN has no unique form for spins that can tilt. On 60 random magnets with small cells, in the DFT code but with older PAW data and coarser k-meshes, the spin–orbit part in its multicollinear form, which we trust less, differed from the projected form's by a median of 21%, and had the other sign for 6. In the projected form, second variation came within 10% of self-consistent runs for 56 of the 58 of those that had both."}, "notes": ["These values belong to the calculated collinear order, which may well not be the real one, and another order would have others.", "In the calculated order, spins are opposed in all of the Mn–Mn pairs at 2.98 Å and in none at 4.26 Å. The real crystal's pattern can be another.", "The anisotropy is for 0 K, and includes the dipolar energy. We haven't tested the orbital moments against measurements.", "The remaining notes are on the crystal's structure and ground state.", "A non-collinear magnetic order, of which none was calculated, may be lower.", "r²SCAN can choose the wrong magnetic order, or give one to a crystal that really has none."], "caution": "Some of these results are doubtful; see the notes after them.", "values": {"anisotropy_constant_MJ_per_m3": -0.29, "anisotropy_energy_meV_per_magnetic_atom": -0.22, "easy_plane_at_right_angles_to": "c", "direction_is_clear_of_the_known_error": false, "orbital_moments_μB": {"spins along c": {"Mn": 0.006}, "spins along a": {"Mn": 0.015}}}, "structure": {"cell": {"a": 4.264, "c": 15.852}, "sites": [["Sr", "1a", 0, 0, 0], ["Sr", "2c", 0, 0, 0.2693], ["Mn", "2d", "1/3", "2/3", 0.4468], ["Cu", "2d", "1/3", "2/3", 0.8647], ["As", "2d", "1/3", "2/3", 0.1347], ["As", "2d", "1/3", "2/3", 0.6056]], "relaxed_in": "r²SCAN", "starting_structure": "a calculated one from the Alexandria database"}, "ground_state": {"method": "r²SCAN", "program": "dft", "energy_above_hull_meV_per_atom": 0, "magnetic_order": "antiferromagnetic"}, "notes_on_the_results": {"notes": ["Spin–orbit coupling is added to the collinear state by second variation. In r²SCAN the spin moments within atomic spheres are Mn ±4.06 μB. Without spin–orbit coupling, and on a rough k-mesh, the gap is about 0.2 eV.", "The spins come out lying in the plane at right angles to c. Along c they cost 0.222 meV per magnetic atom more, so K = −0.285 MJ/m³, to within about 0.001 from the k-points and their smearing. In our tests on insulators semilocal functionals have missed by as much as this K, so which direction is easiest is in some doubt.", "In meV per magnetic atom, the energy along a less that along c is made of −0.169 from spin–orbit coupling in second variation and −0.053 from the dipolar fields between the atoms (without a sample's shape). Half the change in each element's spin–orbit energy is Sr +0.007, Mn −0.117, Cu −0.001, As −0.056. That splits what two elements cause together equally between them, and would add up to the first part if second order were exact.", "Orbital moments are means over a site's atoms, projected on orthogonalised (Löwdin) atomic orbitals, in second variation, and positive where parallel to the atom's spin.", "The dipolar part is summed over the spin density of the run without spin–orbit coupling. It leaves out each atom's field on itself, taking an atom to be all the points that lie nearest to it. With touching spheres as the atoms, it would be −0.054 meV per magnetic atom, in place of −0.053.", "In its projected form, r²SCAN sees the spin density only along the direction that is being tested, so a tilt of the spins away from that direction has no exchange field.", "The finest k-mesh has 784 points, with a smearing of 0.05 eV. The directions are compared by their free energies at that smearing. The PAW data and the cutoff, of 528 eV, are the defaults of the DFT code.", "The remaining notes are on the crystal's structure and ground state.", "Calculated moments can open a gap as narrow as this crystal's in one that is really a metal, as r²SCAN's do in TaSe₂, though a real gap may also be wider."]}, "run_times": {"this_property": ["r²SCAN single point (11 atoms, 98 k-points, spin-polarised): 32 s on 4 vCPUs (Intel Xeon).", "NumPy and SciPy, dipolar sum over the spin density: 10 s on 4 vCPUs (Intel Xeon).", "r²SCAN single point with force-theorem magnetic anisotropy, continued from the converged state, 2 runs (11 atoms, 98 k-points, spin-polarised): 75 s and 4.0 min (784-point k-mesh for the non-self-consistent bands) on 4 vCPUs (Intel Xeon).", "Together these used 24 vCPU-minutes."]}}